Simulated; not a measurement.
{"formula": "ScZrTi", "space_group": "P-6m2", "property": "Bader charges", "method": {"name": "r²SCAN, with Bader's analysis of the density", "program": "our DFT code", "known_error": "In our tests on over 100 crystals, our DFT code's and VASP's mean charges of an element differed by 0.01 e in the median, and by about 0.3 e at most, in perchlorates, where our DFT code's match a calculation with all the electrons."}, "notes": ["A Bader charge is not an oxidation state: in a salt it's usually smaller, and in an alloy it also counts how the atoms share the space.", "Our own script averages the atoms' charges, and gives any maximum of the density on a bond between two like atoms of a non-metal or metalloid to those atoms.", "Electrons between the atoms, as in an electride, count as an atom's unless the density has a maximum there.", "The remaining notes are on the crystal's structure and ground state.", "r²SCAN can give a metal moments that are too large, or that the real one lacks, and can choose the wrong order."], "structure": {"cell": {"a": 4.886, "c": 3.106}, "sites": [["Sc", "1a", 0, 0, 0], ["Zr", "1d", "1/3", "2/3", 0.5], ["Ti", "1e", "2/3", "1/3", 0]], "relaxed_in": "r²SCAN", "starting_structure": "a calculated one from the Alexandria database"}, "values": {"mean_charges_e": {"Sc": 0.94, "Zr": 0.11, "Ti": -1.05}, "mean_basin_volumes_Å3": {"Sc": 14.5, "Zr": 23.4, "Ti": 26.4}}, "ground_state": {"method": "r²SCAN", "program": "our DFT code", "energy_above_hull_meV_per_atom": 83, "magnetic_order": "ferromagnetic"}, "run_times": {"this_property": ["Our DFT code, r²SCAN single point with Bader charges (3 atoms, 4,704 k-points, spin-polarised): 3.0 min on 4 vCPUs (Intel Xeon)."]}}